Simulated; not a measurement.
{"material": "amorphous SiO₂/largely crystalline HfO₂ with an oxide layer of 50% Nb and 50% W", "family": "dipole layers between amorphous silica and largely crystalline hafnia", "design": {"dopant": "W", "codopant": "Nb", "share": 50}, "added_cations_1e14_per_cm2": {"Nb": 3.63, "W": 3.63}, "method": "Learned potentials made this structure. NEP89 quenched the two films, and PET-MAD relaxed them, and then, with every mass set to 25 u, melted the middle of the stack at 5000 K, held it at 3200 K for 4.5 ps, cooled it to 1400 K in 9 ps and then to 100 K, and relaxed it. r²SCAN at 500 eV (PAW, Γ point, dipole correction) then relaxed it for up to 12 steps, towards 0.12 eV/Å. Atoms tagged 0 stayed where the potentials put them, and those tagged 2 moved as one body. The undoped stacks' and crystalline oxides' values were calculated beforehand in the DFT code, with the same PAW files. A threshold shift is the vacuum step of a blank, which is the same stack with a layer of HfO₂, less this stack's.", "check_against_measurements": "This method missed its check: for six elements, differences between mean shifts were 0.32 V off, where 0.25 was allowed and predicting no change gives 0.44. That supports a large change's direction, and not its size. The other quantities are unchecked. No measured shift was compared for Nb. No measured shift was compared for W.", "limits": "There is no silicon channel, gate metal or fixed charge, and the layer was put at the interface by hand. The potentials have no explicit long-range electrostatics. PET-MAD's energies favour large dipoles more than r²SCAN's do, so it probably exaggerates differences between layers. The slab's free faces can set its gap. The melt's height is fixed by an assumed volume for each oxide, which the added thickness mostly repeats.", "note": "This is one small glass. Its step scatters from glass to glass by 0.6 to 1.2 V, depending on the layer, so only the mean of many is a prediction. A state's shares are as the DFT code divides it among the atoms, and another division would give other shares.", "zero_of_the_shifts": "The blank only adds HfO₂ to HfO₂, which should shift nothing, yet its vacuum step lies 0.26 ± 0.05 V from that of the stack with no layer, for an unknown cause. So the zero of these shifts is unsure by about that much, and those from the blank were mostly more negative than the measured ones. This layer's mean shift is negative from the blank and positive from the stack with no layer, so the calculation doesn't show which way it moves a threshold.", "threshold_shift_of_all_cells_V": {"mean": -0.251, "standard_error": 0.067, "cells": 125, "mean_from_the_stack_with_no_layer": 0.015}, "r2SCAN": {"vacuum_step_hafnia_less_silica_eV": -1.082, "slab_gap_eV": 2.637, "highest_filled_state_shares": {"Si": 0.0, "O": 0.96, "Hf": 0.04, "Nb": 0.0, "W": 0.0}, "lowest_empty_state_shares": {"Si": 0.01, "O": 0.34, "Hf": 0.01, "Nb": 0.53, "W": 0.11}, "threshold_shift_V": -0.444, "largest_force_left_eV_per_angstrom": 0.054, "dopants": {"Nb": {"effective_coordination_number": 4.42, "oxygen_bond_angstrom": 1.911, "share_of_its_oxygens_on_Si": 0.18, "share_of_its_oxygens_on_Hf": 0.47}, "W": {"effective_coordination_number": 4.33, "oxygen_bond_angstrom": 1.823, "share_of_its_oxygens_on_Si": 0.06, "share_of_its_oxygens_on_Hf": 0.47}}, "Si_O_Si_bridges": 45, "oxygens_on_one_Si": 6, "O_O_bonds": 0}, "structure_from_the_learned_potentials": {"cell_angstrom": [10.5, 10.5, 31.0], "elements": "Si Si O O Si O Si O Si Si O O O O O O Si O O Si O O Si O O O O O Si O O O O Si O O Si Si O O Si O Si Si O O Si Si O O O O O O Si O O O O O O O Si O O Si O Si Si O O Si O O O Hf Hf O Hf Hf O Hf Hf O O O O O O Hf O O O O O O O O O Hf Hf O O O Hf Hf O O O Hf O O O O Hf O Hf O O Hf Hf O Hf Hf Hf Hf O O O O O Hf O Hf O O O O O Hf O O O Hf O O Nb W O O Nb O O O W O O O O O O O W O W O O Nb O O O Nb O O", "tags": "101011110001111000100001101100000001100111100011101010011100011000010001112212221112122122111221222121121112122221211122121121211122221121211122111111111111111111111111111111", "positions_angstrom": [[0.009, 5.118, 11.145], [3.743, 7.962, 6.501], [0.001, 10.395, 13.094], [6.683, 7.696, 8.396], [9.691, 6.34, 13.736], [1.344, 7.958, 9.783], [6.323, 9.537, 12.326], [2.671, 5.584, 9.423], [7.82, 4.75, 7.554], [2.595, 2.684, 7.83], [5.491, 1.182, 6.667], [2.603, 0.716, 12.808], [3.85, 6.606, 12.008], [5.255, 10.488, 13.082], [6.109, 9.805, 10.712], [7.615, 5.301, 9.072], [2.109, 6.927, 8.81], [10.08, 1.79, 8.667], [6.241, 6.62, 10.831], [6.416, 6.373, 9.28], [4.412, 10.348, 8.629], [3.906, 3.559, 8.15], [4.159, 0.345, 7.093], [7.903, 9.8, 12.69], [5.969, 8.048, 12.856], [9.396, 4.462, 7.391], [6.712, 5.657, 17.318], [4.369, 1.216, 10.959], [6.806, 7.455, 6.784], [1.114, 6.364, 7.678], [6.284, 1.548, 9.164], [2.072, 2.208, 9.267], [2.573, 7.153, 5.649], [4.028, 4.717, 9.271], [5.128, 5.672, 8.618], [10.498, 3.692, 10.384], [10.212, 7.897, 9.844], [6.64, 1.864, 7.598], [7.368, 5.939, 6.529], [1.527, 5.33, 11.675], [1.04, 1.023, 12.52], [9.637, 5.218, 12.529], [9.436, 9.285, 12.508], [9.496, 8.738, 6.856], [3.752, 9.564, 6.201], [1.523, 3.654, 7.157], [4.196, 1.13, 12.585], [0.556, 2.253, 9.842], [4.02, 4.264, 10.87], [0.493, 5.216, 5.461], [5.138, 2.545, 19.115], [6.892, 3.44, 7.321], [1.782, 0.46, 20.338], [9.544, 8.254, 8.417], [1.056, 6.641, 6.086], [9.958, 6.334, 10.235], [9.677, 8.953, 10.933], [0.585, 1.127, 10.98], [3.296, 7.754, 8.065], [2.926, 1.389, 6.94], [8.011, 1.134, 7.201], [0.778, 2.581, 13.04], [3.114, 5.163, 11.951], [10.473, 7.84, 5.904], [5.292, 7.533, 6.168], [9.605, 1.288, 7.173], [10.063, 10.273, 6.791], [5.294, 0.455, 9.873], [0.107, 3.94, 6.453], [7.954, 8.522, 6.314], [10.096, 2.412, 6.064], [5.478, 6.635, 12.264], [0.671, 9.213, 21.888], [9.807, 7.39, 20.067], [1.926, 4.001, 23.722], [8.646, 0.5, 25.104], [8.534, 2.399, 19.31], [4.644, 7.506, 23.528], [3.399, 0.502, 25.113], [6.06, 2.252, 24.003], [8.527, 8.891, 17.806], [8.178, 4.747, 16.176], [6.59, 9.433, 18.421], [9.897, 4.004, 23.518], [0.782, 2.32, 21.947], [9.896, 0.503, 23.522], [4.695, 2.255, 25.48], [8.66, 9.83, 21.331], [4.645, 0.506, 23.526], [0.813, 5.752, 24.004], [1.669, 5.388, 19.318], [6.364, 8.991, 21.997], [0.418, 0.676, 16.941], [9.894, 7.503, 23.519], [1.925, 7.504, 23.723], [3.283, 3.797, 20.827], [9.943, 2.255, 25.478], [7.503, 9.253, 25.527], [7.503, 5.748, 25.533], [5.105, 7.653, 20.899], [6.06, 9.252, 24.006], [3.179, 7.91, 20.91], [1.046, 8.746, 18.92], [2.252, 2.252, 25.539], [8.257, 7.826, 21.46], [10.338, 0.577, 21.363], [4.416, 2.732, 16.29], [2.254, 9.253, 25.538], [2.652, 2.694, 18.368], [3.398, 7.502, 25.115], [7.175, 0.502, 23.712], [4.645, 4.01, 23.528], [1.925, 0.502, 23.725], [1.009, 5.838, 21.872], [0.812, 2.252, 24.007], [5.919, 2.167, 21.88], [5.091, 4.039, 14.479], [9.926, 3.857, 20.294], [9.944, 9.248, 25.478], [8.649, 7.498, 25.105], [8.584, 4.049, 21.749], [7.502, 2.25, 25.527], [6.828, 0.386, 21.222], [1.295, 7.651, 20.885], [0.811, 9.251, 24.007], [5.227, 3.825, 20.977], [7.175, 4.002, 23.713], [2.981, 4.498, 13.487], [5.57, 5.746, 21.643], [4.081, 4.912, 18.004], [7.172, 7.5, 23.72], [3.398, 4.002, 25.114], [9.944, 5.749, 25.475], [8.648, 3.999, 25.103], [0.496, 3.611, 17.805], [0.488, 7.921, 16.475], [4.695, 5.753, 25.49], [4.665, 5.76, 15.648], [2.252, 5.753, 25.534], [1.379, 4.055, 21.094], [8.553, 1.851, 21.411], [8.332, 5.909, 21.955], [4.697, 9.255, 25.484], [6.058, 5.75, 24.011], [4.891, 6.965, 19.023], [5.41, 9.84, 19.957], [9.807, 7.657, 18.125], [5.172, 6.579, 17.234], [2.535, 7.971, 14.461], [3.124, 0.322, 17.824], [1.406, 0.1, 18.633], [7.114, 7.854, 19.871], [7.424, 0.727, 19.29], [0.674, 5.956, 14.418], [4.457, 1.685, 17.704], [5.727, 0.494, 17.297], [8.532, 6.103, 14.794], [6.84, 3.736, 15.234], [3.137, 7.313, 17.043], [9.715, 7.878, 13.267], [7.249, 3.794, 20.2], [9.343, 6.013, 17.552], [2.391, 4.43, 17.975], [2.015, 5.081, 16.23], [1.914, 7.073, 15.762], [5.779, 5.326, 13.125], [5.818, 8.232, 16.903], [1.218, 3.905, 14.298], [8.587, 2.821, 17.291], [1.655, 2.64, 15.511], [4.603, 2.454, 13.373], [10.411, 2.435, 16.614], [10.152, 1.095, 19.335], [9.892, 3.714, 15.181]]}, "structure_after_r2SCAN": {"cell_angstrom": [10.5, 10.5, 31.0], "elements": "Si Si O O Si O Si O Si Si O O O O O O Si O O Si O O Si O O O O O Si O O O O Si O O Si Si O O Si O Si Si O O Si Si O O O O O O Si O O O O O O O Si O O Si O Si Si O O Si O O O Hf Hf O Hf Hf O Hf Hf O O O O O O Hf O O O O O O O O O Hf Hf O O O Hf Hf O O O Hf O O O O Hf O Hf O O Hf Hf O Hf Hf Hf Hf O O O O O Hf O Hf O O O O O Hf O O O Hf O O Nb W O O Nb O O O W O O O O O O O W O W O O Nb O O O Nb O O", "tags": "101011110001111000100001101100000001100111100011101010011100011000010001112212221112122122111221222121121112122221211122121121211122221121211122111111111111111111111111111111", "positions_angstrom": [[0.034, 5.088, 11.154], [3.743, 7.962, 6.501], [0.028, 10.327, 13.087], [6.683, 7.696, 8.396], [9.743, 6.268, 13.774], [1.345, 7.961, 9.777], [6.349, 9.489, 12.324], [2.674, 5.586, 9.424], [7.82, 4.75, 7.554], [2.595, 2.684, 7.83], [5.491, 1.182, 6.667], [2.628, 0.61, 12.786], [3.884, 6.566, 12.035], [5.278, 10.431, 13.083], [6.13, 9.781, 10.71], [7.615, 5.301, 9.072], [2.109, 6.927, 8.81], [10.08, 1.79, 8.667], [6.256, 6.604, 10.832], [6.416, 6.373, 9.28], [4.412, 10.348, 8.629], [3.906, 3.559, 8.15], [4.159, 0.345, 7.093], [7.925, 9.749, 12.703], [6.004, 8.0, 12.865], [9.396, 4.462, 7.391], [6.809, 5.439, 17.333], [4.388, 1.184, 10.964], [6.806, 7.455, 6.784], [1.114, 6.364, 7.678], [6.284, 1.548, 9.164], [2.072, 2.208, 9.267], [2.573, 7.153, 5.649], [4.028, 4.717, 9.271], [5.128, 5.672, 8.618], [10.504, 3.65, 10.418], [10.216, 7.862, 9.837], [6.64, 1.864, 7.598], [7.368, 5.939, 6.529], [1.554, 5.295, 11.682], [1.071, 0.945, 12.506], [9.658, 5.196, 12.53], [9.451, 9.21, 12.535], [9.496, 8.738, 6.856], [3.752, 9.564, 6.201], [1.523, 3.654, 7.157], [4.211, 1.058, 12.583], [0.561, 2.226, 9.851], [4.03, 4.245, 10.86], [0.493, 5.216, 5.461], [5.305, 2.357, 19.121], [6.892, 3.44, 7.321], [1.992, 0.212, 20.34], [9.544, 8.254, 8.417], [1.056, 6.641, 6.086], [9.998, 6.289, 10.213], [9.67, 8.87, 10.963], [0.605, 1.081, 10.973], [3.296, 7.754, 8.065], [2.926, 1.389, 6.94], [8.011, 1.134, 7.201], [0.861, 2.497, 13.064], [3.139, 5.129, 11.961], [10.473, 7.84, 5.904], [5.292, 7.533, 6.168], [9.605, 1.288, 7.173], [10.063, 10.273, 6.791], [5.312, 0.435, 9.872], [0.107, 3.94, 6.453], [7.954, 8.522, 6.314], [10.096, 2.412, 6.064], [5.512, 6.589, 12.271], [0.894, 8.966, 21.926], [9.985, 7.156, 20.118], [2.14, 3.747, 23.763], [8.86, 0.246, 25.145], [8.734, 2.164, 19.342], [4.858, 7.252, 23.57], [3.613, 0.248, 25.155], [6.274, 1.998, 24.045], [8.691, 8.718, 17.864], [8.298, 4.563, 16.2], [6.747, 9.241, 18.446], [10.111, 3.75, 23.559], [0.996, 2.058, 21.984], [10.11, 0.249, 23.563], [4.909, 2.001, 25.521], [8.861, 9.571, 21.382], [4.859, 0.252, 23.567], [1.027, 5.498, 24.045], [1.821, 5.168, 19.355], [6.554, 8.731, 22.036], [0.57, 0.502, 16.962], [10.108, 7.249, 23.56], [2.139, 7.25, 23.765], [3.484, 3.568, 20.852], [10.157, 2.001, 25.519], [7.717, 8.999, 25.569], [7.717, 5.494, 25.574], [5.281, 7.409, 20.936], [6.274, 8.998, 24.047], [3.358, 7.659, 20.913], [1.207, 8.498, 18.953], [2.466, 1.998, 25.58], [8.425, 7.57, 21.475], [10.539, 0.318, 21.405], [4.601, 2.546, 16.291], [2.468, 8.999, 25.58], [2.815, 2.529, 18.372], [3.612, 7.248, 25.157], [7.389, 0.248, 23.753], [4.859, 3.756, 23.569], [2.139, 0.248, 23.767], [1.223, 5.581, 21.916], [1.026, 1.998, 24.048], [6.127, 1.92, 21.914], [5.225, 3.94, 14.46], [10.128, 3.6, 20.345], [10.158, 8.994, 25.519], [8.863, 7.245, 25.146], [8.782, 3.804, 21.798], [7.716, 1.996, 25.568], [7.039, 0.14, 21.272], [1.475, 7.392, 20.924], [1.025, 8.997, 24.048], [5.43, 3.574, 21.004], [7.389, 3.748, 23.755], [3.026, 4.45, 13.485], [5.762, 5.504, 21.657], [4.18, 4.725, 17.96], [7.386, 7.246, 23.761], [3.612, 3.748, 25.156], [10.158, 5.496, 25.516], [8.862, 3.746, 25.144], [0.623, 3.386, 17.829], [0.598, 7.795, 16.518], [4.909, 5.499, 25.531], [4.779, 5.585, 15.642], [2.466, 5.499, 25.576], [1.583, 3.797, 21.135], [8.754, 1.596, 21.44], [8.534, 5.659, 22.019], [4.911, 9.001, 25.526], [6.272, 5.496, 24.052], [5.034, 6.722, 19.046], [5.601, 9.591, 20.001], [9.946, 7.461, 18.178], [5.28, 6.388, 17.251], [2.605, 7.88, 14.496], [3.274, 0.147, 17.83], [1.566, -0.136, 18.652], [7.281, 7.608, 19.889], [7.604, 0.501, 19.332], [0.738, 5.875, 14.426], [4.615, 1.502, 17.708], [5.888, 0.305, 17.323], [8.618, 5.971, 14.858], [6.98, 3.595, 15.176], [3.249, 7.116, 17.04], [9.719, 7.819, 13.331], [7.451, 3.546, 20.243], [9.485, 5.826, 17.575], [2.495, 4.241, 17.964], [2.08, 4.928, 16.217], [1.997, 6.941, 15.769], [5.838, 5.262, 13.104], [5.942, 8.036, 16.936], [1.317, 3.804, 14.338], [8.731, 2.623, 17.315], [1.78, 2.503, 15.524], [4.597, 2.382, 13.378], [10.545, 2.238, 16.597], [10.327, 0.827, 19.383], [10.01, 3.586, 15.2]]}, "run_times": ["melt and quench of 2 cells with the learned potential PET-MAD, 64 runs (174 atoms): 2,181 to 5,642 s each on 4 vCPUs (AMD EPYC, Intel Xeon).", "r²SCAN relaxation, 128 runs (174 atoms): 111 to 949 s each on 16 vCPUs (AMD EPYC, Intel Xeon).", "HSE06 single point, 4 runs (174 atoms): 442 to 530 s each on 16 vCPUs (AMD EPYC)."]}